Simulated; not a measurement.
{"formula": "CrVSe4", "space_group": "P-6m2", "property": "orbital make-up of the electronic states", "method": {"name": "r²SCAN+rVV10, with Löwdin's projections of the states", "program": "our DFT code", "known_error": "In our tests on 61 crystals, our DFT code and VASP agreed within 0.05 eV on a centre and 1 point on a share nine times in ten, but another choice of orbitals often changes a share by 10 to 60% of itself, and typically moves a centre by 0.1 eV, or by 0.3 for an early metal's d and 0.7 for a metal's p."}, "notes": ["Our DFT code projects the states on free atoms' orbitals, made orthogonal by Löwdin's method, and our own script averages over energy, so counts and shares are approximate.", "A shell's centre is the mean energy of the middle 80% of its filled states, over all its element's atoms, and its marks are the means around their 10% and 90% points. Its count includes its share of the bonds, so a formally empty shell has one too.", "Energies are from the valence-band top, and states are counted down to −17 eV. A shell may have gaps between its marks, so its centre is a mean and needn't be a level. Weight in a distant band can pull a mark far out, and the centre too.", "The shares of the highest filled and the lowest empty state are means over any states that are degenerate with them. Those within 0.3 eV can differ, since a flatter band nearby can outweigh that state.", "The rest of the states lies in shells that aren't named, such as most elements' outer s, or in no orbital, as between the atoms. Most metals' empty p shells aren't projected on, so their neighbours' counts and shares take in part of that weight.", "These states are calculated without spin–orbit coupling, which would split Se 4p.", "The remaining notes are on the crystal's structure and ground state.", "r²SCAN+rVV10 can choose the wrong magnetic order, or give one to a crystal that really has none."], "caution": "The crystal's structure or ground state is in some doubt; see the notes after the results.", "values": {"filled_shells": {"Cr 3d": {"electrons_per_atom": 5.0, "centre_eV": -2.24, "lower_mark_eV": -5.6, "upper_mark_eV": -0.7}, "V 3d": {"electrons_per_atom": 3.8, "centre_eV": -2.13, "lower_mark_eV": -5.6, "upper_mark_eV": -0.6}, "Se 4p": {"electrons_per_atom": 4.3, "centre_eV": -3.01, "lower_mark_eV": -5.2, "upper_mark_eV": -1.0}}, "shares_within_0.3_eV_of_the_valence_band_top_percent": {"Se 4p": 55, "V 3d": 39, "Cr 3d": 3, "the rest": 4}, "shares_within_0.3_eV_of_the_conduction_band_bottom_percent": {"Cr 3d": 48, "Se 4p": 42, "V 3d": 6, "the rest": 4}, "shares_of_the_highest_filled_state_percent": {"V 3d": 64, "Se 4p": 32, "the rest": 5}, "shares_of_the_lowest_empty_state_percent": {"Cr 3d": 53, "Se 4p": 42, "V 3d": 2, "the rest": 4}, "other_spins_edge_below_the_valence_band_top_eV": 0.2, "other_spins_edge_above_the_conduction_band_bottom_eV": 0.0, "top_and_bottom_have_opposite_spins": false}, "structure": {"cell": {"a": 3.318, "c": 12.857}, "sites": [["Cr", "1a", 0, 0, 0], ["V", "1d", "1/3", "2/3", 0.5], ["Se", "2g", 0, 0, 0.3766], ["Se", "2h", "1/3", "2/3", 0.1217]], "relaxed_in": "r²SCAN+rVV10", "starting_structure": "a calculated one from the Open Quantum Materials Database"}, "ground_state": {"method": "r²SCAN+rVV10", "program": "our DFT code", "energy_above_hull_meV_per_atom": 87, "magnetic_order": "ferrimagnetic", "kind_of_order_is_decided_in_this_method": false}, "notes_on_the_results": {"notes": ["The remaining notes are on the crystal's structure and ground state.", "The magnetic order is undecided, since the states that were compared may fill their orbitals differently.", "In its magnetic order, a distortion strains the crystal by up to 0.3% and shifts atoms by up to 0.01 Å, which is averaged out in the structure that is given.", "Calculated moments can open a gap as narrow as this crystal's in one that is really a metal, as r²SCAN's do in TaSe₂, though a real gap may also be wider."]}, "run_times": {"this_property": ["Our DFT code, r²SCAN+rVV10 single point with density of states (24 atoms, 75 k-points, 450-point k-mesh for the density of states, spin-polarised): 4.5 min on 16 vCPUs (AMD EPYC)."]}}